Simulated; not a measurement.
{"material": "amorphous Sn₄₀In₃₆Si₂₄ oxide", "nominal_atomic_percent": {"In": 12.77, "O": 64.54, "Si": 8.51, "Sn": 14.18}, "how_its_cells_were_made": "The learned potential PET-MAD-S 1.6 cooled 6 melts of about 99 atoms (starting temperature 3500 to 4300 K) at 77 to 95 K/ps, with its pressure corrected to DFT's, to 45% of their starting temperature, and then to 300 K in a few ps. VASP, in r²SCAN+rVV10 without spin, then relaxed each glass's atoms and volume at 0 K. Springs kept the hot anions from pairing. So fast a quench leaves more disorder than a real glass has, and the composition may really crystallise or unmix.", "cell": "Number 2 of 6. One cell's values scatter about the glass's.", "atoms_in_the_cell": {"In": 12, "O": 64, "Si": 9, "Sn": 14}, "structure": {"method": "A learned potential's quench, last relaxed in r²SCAN+rVV10 by our DFT code.", "cubic_cell_side_angstrom": 10.825, "positions_angstrom": {"In": [[10.39, 8.6, 6.42], [5.81, 5.42, 3.33], [8.17, 9.63, 8.28], [3.22, 0.47, 1.57], [3.4, 2.36, 7.8], [5.37, 2.18, 10.69], [6.1, 4.9, 7.1], [6.61, 1.98, 3.06], [8.22, 7.15, 4.69], [3.67, 5.2, 10.02], [2.62, 9.53, 7.01], [8.35, 2.94, 8.66]], "O": [[0.44, 10.51, 2.73], [9.3, 0.2, 0.36], [7.83, 9.48, 1.62], [2.62, 7.06, 10.76], [1.11, 9.68, 5.41], [3.74, 7.58, 6.82], [3.07, 9.22, 1.31], [10.51, 6.91, 4.99], [0.25, 1.31, 4.89], [5.14, 0.44, 3.23], [5.42, 5.95, 8.85], [1.27, 7.98, 7.48], [10.33, 5.77, 9.92], [2.75, 10.65, 3.64], [3.07, 9.4, 9.09], [3.98, 2.4, 1.49], [4.28, 3.3, 9.39], [7.83, 6.28, 2.85], [6.82, 8.82, 4.81], [4.25, 9.92, 5.58], [2.39, 5.23, 8.44], [3.88, 1.8, 5.07], [4.03, 5.34, 1.31], [5.04, 0.82, 8.06], [6.56, 0.7, 5.79], [8.3, 4.92, 7.73], [5.28, 7.98, 10.57], [10.66, 0.25, 8.39], [9.61, 2.65, 6.97], [6.89, 1.22, 1.02], [9.9, 8.57, 8.63], [1.44, 8.17, 3.34], [6.55, 5.83, 0.39], [8.29, 0.91, 3.44], [4.9, 7.27, 3.09], [5.93, 3.47, 4.52], [9.28, 8.98, 3.9], [0.11, 5.52, 7.37], [6.51, 3.84, 1.98], [1.54, 0.21, 0.11], [9.13, 10.28, 6.42], [1.9, 4.07, 0.13], [2.18, 6.21, 4.9], [8.61, 4.91, 4.75], [7.65, 7.39, 9.39], [1.63, 2.53, 2.9], [4.52, 0.3, 10.74], [2.31, 0.76, 7.01], [6.08, 6.3, 5.54], [6.05, 9.05, 7.77], [7.05, 3.45, 10.22], [0.65, 3.82, 5.12], [4.1, 3.97, 6.43], [10.09, 2.87, 9.93], [8.88, 4.55, 0.96], [7.0, 10.1, 10.04], [1.33, 2.78, 8.21], [8.57, 7.47, 6.72], [6.51, 2.91, 7.38], [7.7, 0.93, 8.25], [10.82, 8.5, 0.61], [9.91, 3.06, 3.11], [3.7, 4.27, 3.74], [0.47, 5.73, 2.79]], "Si": [[0.95, 6.74, 4.0], [7.66, 10.7, 0.57], [4.34, 3.36, 4.92], [4.14, 0.29, 4.47], [1.36, 9.76, 3.82], [0.39, 2.65, 3.98], [7.33, 4.43, 0.68], [6.29, 6.81, 9.95], [6.43, 1.29, 7.28]], "Sn": [[9.29, 6.65, 8.51], [2.73, 3.88, 1.97], [9.78, 9.46, 1.99], [10.79, 1.05, 10.15], [2.11, 6.32, 6.85], [8.02, 10.43, 4.8], [0.7, 4.34, 9.35], [9.41, 4.94, 2.8], [9.85, 4.44, 6.14], [5.41, 8.21, 6.01], [4.01, 7.46, 1.39], [0.39, 1.41, 6.87], [1.74, 8.89, 10.61], [5.04, 9.83, 9.38]]}}, "density": {"method": "The volume that VASP's r²SCAN+rVV10 gave after the learned potential's quench.", "known_error": "It was 4% from the measured density (root mean square) in 45 oxide glasses and dense films.", "g_per_cm3": 5.65}, "thermal_conductivity": {"method": "Calculated by the harmonic theory of Allen and Feldman, in r²SCAN+rVV10 without spin, by our plane-wave PAW DFT code. That relaxed the cell's atoms again at its volume, to 0.003 eV/Å, and found its force constants by perturbation theory, at 500 eV and Γ. They were interpolated to 4×4×4 wavevectors, with the long-ranged forces of the Born charges. A mode's diffusivity sums its couplings to the others by the heat flux, and we gave that sum's delta function a Gaussian's standard deviation of 1.2 meV, which is four spacings of the lower half of the modes. The modes have Bose–Einstein statistics, and the structure is frozen at every temperature. Anharmonicity, the long free paths of sound waves, any electrons' heat and a film's interfaces are left out.", "known_error": "It usually reads low, and it failed its check on films. For about 55 bulk oxide glasses at room temperature, it gave a median 0.8 of the measured value, and 0.65 to 1.1 for eight in ten. About a quarter of those were measured as diffusivities, which we multiplied by our own heat capacities. For 19 oxide and nitride films the median was 0.8 too, but that range was 0.5 to 1.6, and it predicted the changes between one laboratory's films no better than assuming none. In–Zn and In–Ga–Zn oxides read 0.45 to 0.75, and no oxide of Hf or Zr could be checked. Other temperatures are nearly unchecked, and the cold values can be much lower still, as Si₃N₄'s was at 100 K.", "cautions": ["Some of these results are doubtful; see the notes after them."], "at_300_k_w_per_m_k": 0.697, "along_x_y_and_z_at_300_k_w_per_m_k": [0.716, 0.733, 0.641], "by_temperature_w_per_m_k": {"100 K": 0.409, "150 K": 0.528, "200 K": 0.606, "250 K": 0.659, "300 K": 0.697, "400 K": 0.744, "500 K": 0.771, "600 K": 0.788}, "notes_on_the_results": {"cautions": ["In this cell, some interpolated modes away from Γ are imaginary, and are left out."]}}, "dielectric_response": {"method": "Perturbation theory in r²SCAN+rVV10 by our DFT code, on a shifted 2×2×2 mesh, with the ions' part from the harmonic modes at Γ. One soft mode can dominate that part in a cell.", "known_error": "These weren't themselves checked against measurements. In 356 oxide cells both constants were a median 2% above those of a method in VASP, whose static constant erred by about 25% against measured oxides. That one was 1.6 to 1.8 times too high for five of nine films with much La or Zr, and only 0.4 to 0.6 of the four highest measured constants, those of Nb₂O₅, SrTa₂O₆, LaLuO₃ and a bismuth borate.", "electronic_dielectric_constant": 3.78, "static_dielectric_constant": 12.9, "mean_born_charges_e": {"In": 3.34, "O": -1.94, "Si": 3.33, "Sn": 3.87}}, "run_times": ["r²SCAN+rVV10 relaxation, perturbation theory with a field and Allen–Feldman sums in our DFT code (99 atoms): 569 s on 16 vCPUs (AMD EPYC)."]}